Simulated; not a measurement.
{"formula": "Ba2MgC6O6N6", "space_group": "R-3", "property": "point defect", "of": {"defect": "O vacancy"}, "method": {"name": "DD-RSH-CAM supercell at one k-point, with the atoms held where r²SCAN left them after a search in PBEsol, and corrected for its size", "program": "VASP 6.6.1, with our DFT code for the band gap and the permittivities, and pydefect 0.10.1 for the correction", "known_error": "Seven anion vacancies' levels were 0.2 eV from measured ones on average."}, "notes": ["Charges from +2 to −2 were calculated, in a supercell of 84 atoms whose images lie 9.9 Å apart. There, at one mean-value k-point, away from Γ, VASP relaxed nine defect structures with PBEsol, and then, with r²SCAN, the best at each charge that the defect held. A relaxation stops, often at its first step in the second functional, once it is predicted to gain under 4 meV more in the first or 8 meV in the second, and that gain is counted. One that runs out of steps may have up to 50 meV left. The size correction (after Kumagai and Oba) uses a static permittivity of 6.9 to 8.7 by axis.", "The remaining notes are on the crystal's structure and ground state.", "The gap in r²SCAN is typically 20 to 30% too narrow, by our tests."], "caution": "Some of these results are doubtful; see the notes after them.", "structure": {"cell": {"a": 6.986, "c": 16.975}, "sites": [["Ba", "6c", 0, 0, 0.216], ["Mg", "3a", 0, 0, 0], ["C", "18f", 0.0583, 0.2121, 0.5896], ["O", "18f", 0.0265, 0.7772, 0.0778], ["N", "18f", 0.0595, 0.219, 0.4101]], "relaxed_in": "r²SCAN", "starting_structure": "a measured one from the Crystallography Open Database"}, "values": {"host_band_gap_eV": 7.36, "stable_charges": [2, 1, 0, -1], "further_charges_may_be_stable": true, "transition_levels": [{"charges": "+2/+1", "above_valence_band_eV": 1.34, "below_conduction_band_eV": 6.02}, {"charges": "+1/0", "above_valence_band_eV": 3.28, "below_conduction_band_eV": 4.08}, {"charges": "0/-1", "above_valence_band_eV": 6.41, "below_conduction_band_eV": 0.94}]}, "ground_state": {"method": "r²SCAN", "program": "our DFT code", "energy_above_hull_meV_per_atom": 2, "magnetic_order": "none"}, "notes_on_the_results": {"notes": ["VASP then ran DD-RSH-CAM on five of the defect's structures and on the perfect cell, with the atoms held. Those are the states that were stable in r²SCAN or might become so, and the hybrid hasn't tested any other charge. The valence-band top is the perfect cell's highest level, moved by r²SCAN's step from its k-point to the true top, and the gap of 7.4 eV is DD-RSH-CAM's by our DFT code. DD-RSH-CAM's share of exact exchange falls from 100% at short range to 30% at long range, which is the inverse of the crystal's electronic permittivity, and is half way between at 0.3 Å.", "As the Fermi level rises through the gap, the defect's charge goes from +2 to +1, then 0, then −1. (+2/+1) lies 1.34 eV above the valence-band top and 6.02 eV below the conduction-band bottom. (+1/0) lies 3.28 eV above the valence-band top and 4.08 eV below the conduction-band bottom. (0/−1) lies 6.41 eV above the valence-band top and 0.94 eV below the conduction-band bottom.", "Counting from the valence-band top, the study from r²SCAN's energies, in HSE06's gap of 5.7 eV, has (+2/+1) at 0.71 eV; (+1/0) at 2.28 eV; (0/−1) at 5.17 eV. That puts (+2/+1) 4.98 eV, (+1/0) 3.41 eV and (0/−1) 0.53 eV below HSE06's conduction-band bottom.", "At a charge of +2, its nearest C (at first 1.29 Å away) moves about 0.3 Å outwards. At a charge of +1, with one unpaired electron and 67% of the atoms' spin on one C, its nearest C (at first 1.29 Å away) moves about 0.1 Å outwards. At a charge of 0, its nearest C (at first 1.29 Å away) moves about 0.15 Å inwards. At a charge of −1, with one unpaired electron and 50% of the atoms' spin on one C, its nearest C (at first 1.29 Å away) moves about 0.25 Å inwards.", "At a charge of +2, DD-RSH-CAM leaves a force of 2.0 eV/Å, net of any in the perfect cell, on an atom, so that state might gain up to some tenths of an eV by relaxing.", "The study in r²SCAN has these doubts, which the hybrid hasn't tested. With the Fermi level at the conduction-band bottom, N on O's site and a distant vacancy of N together cost 2.2 eV less, so there this vacancy may turn into such a pair.", "In the study in r²SCAN, the last electron at a charge of −1 is bound hardly more deeply, if at all, than one that traps itself in the perfect crystal, which gains 0.45 eV with its self-interaction avoided. So it may belong or pass to the host, and that charge may not be stable. In our tests on nine oxides of Zn, Cd or main-group metals, DD-RSH-CAM's gap was always wider than the measured one, by 0.7 eV on average. So this gap may be too wide, and levels may lie nearer one edge or both than is given."]}, "run_times": {"this_property": ["Our DFT code, r²SCAN DFPT permittivity and Born charges with their ground state (21 atoms, 50 k-points, further k-points of its own for the field's response): 9 s on 16 vCPUs (AMD EPYC).", "Our DFT code, RPA@r²SCAN dielectric matrix at one q-point with its ground state (21 atoms, 4 k-points, 998 empty bands, 150 eV screening cutoff): 19 s on 16 vCPUs (AMD EPYC).", "Our DFT code, DD-RSH-CAM single point (21 atoms, 3×3×3 k-mesh): 35 s on 16 vCPUs (AMD EPYC).", "Our DFT code, DD-RSH-CAM's screened stand-in single point with band energies (21 atoms, 3×3×3 k-mesh, bands at 2 k-points): 38 s on 16 vCPUs (AMD EPYC).", "Our DFT code, r²SCAN single point (21 atoms, 50 k-points): 9 s on 4 vCPUs (AMD EPYC).", "Our DFT code, HSE06 single point with band energies (21 atoms, 3×3×3 k-mesh, bands at 2 k-points): 35 s on 16 vCPUs (AMD EPYC).", "Our DFT code, r²SCAN single point with band energies (21 atoms, 98 k-points, bands at 4 k-points): 12 s on 4 vCPUs (AMD EPYC).", "Our DFT code, r²SCAN DFPT Γ-point phonons, permittivity and Born charges with their ground state (21 atoms, 50 k-points, further k-points of its own for the field's response): 28 s on 16 vCPUs (AMD EPYC).", "pydefect, finite-size charge corrections, 16 runs: 2 to 3 s each on 4 vCPUs, summing to 40 s.", "Its runs, timed or not, include those on the perfect crystal, and the semilocal search for the defect's structures."]}}